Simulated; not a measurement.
{"series": "Binding of C₃H₂O₄²⁻, to give M(I) with 1 × malonate, at a net charge of −1", "what_changes": "the element M", "about": "These values are gathered from the members' own records, and the series may have further members that aren't given here. A pair of members is compared in the methods that have both. The methods disagree on it if two put it in opposite orders, each by more than any stated margin, and it's otherwise too close to tell if one is within that margin. Signs are counted likewise. A percentage is null where the mean size is within the margin. Agreement between methods doesn't show that they're right.", "quantities": [{"quantity": "log₁₀ K of binding, with 12 outer waters", "methods_and_checks": ["Single points in def2-TZVPD and SMD water, with any CCSD(T) in a local approximation (DLPNO) and near its basis limit, on B3LYP-D4's structures and vibrations of the lowest forms that a learned potential proposed, at 25 °C. Any CCSD(T) has ωB97M-V's outer waters. All methods share their arrangements, which scatter by about 6 kJ/mol a solute, so small differences between members may be chance. Against 553 binding constants that were measured, or follow from measured constants, ωB97M-V's values with 12 outer waters were 2.5 powers of ten off on average (50% of their mean size), with a mean error of +1.8. The other methods' average misses were: PBE0-D3(BJ) 3.3, r²SCAN-D4 2.9, CCSD(T) 2.5 (on 131). Between like-charged cases that differ only in the ion or the ligand, the 2741 changes were off by 67% of their measured mean size, and 92% of the 1754 of a power of ten or more had the right sign. Within one oxidation state, the 2708 changes were off by 67% of their measured mean size, and 92% of the 1736 of a power of ten or more had the right sign. The check of ωB97M-V, whose marks were 2 powers of ten, 50% and 85%, was missed."], "members": [{"member": "Cu", "note": "[Cu(H₂O)₄]⁺ + C₃H₂O₄²⁻ ⇌ [Cu(C₃H₂O₄)(H₂O)₂]⁻ + 2 H₂O.", "ωB97M-V": 3.4, "PBE0-D3(BJ)": 4.2, "r²SCAN-D4": 4.8, "CCSD(T)": 6.0}, {"member": "Ag", "note": "[Ag(H₂O)₄]⁺ + C₃H₂O₄²⁻ ⇌ [Ag(C₃H₂O₄)(H₂O)]⁻ + 3 H₂O. Its record lists a doubt.", "ωB97M-V": -0.1, "PBE0-D3(BJ)": 2.1, "r²SCAN-D4": 1.3}, {"member": "Au", "note": "[Au(H₂O)₂]⁺ + C₃H₂O₄²⁻ ⇌ [Au(C₃H₃O₄)(OH)]⁻ + H₂O.", "ωB97M-V": 1.2, "PBE0-D3(BJ)": 1.0, "r²SCAN-D4": 1.5, "CCSD(T)": 4.0}], "agreement": {"margin": 0.5, "all methods": {"on_each_member's_sign": {"agree": 2, "disagree": 0, "too_close_to_tell": 1}, "on_each_pair's_order": {"agree": 2, "disagree": 1}}, "PBE0-D3(BJ) against ωB97M-V": {"on_each_member's_sign": {"agree": 2, "disagree": 0, "too_close_to_tell": 1}, "on_each_pair's_order": {"agree": 2, "disagree": 1}, "mean_difference": 0.933, "mean_absolute_difference_as_percent_of_the_mean_size": 68.1, "mean_absolute_difference_in_changes_between_members_as_percent_of_their_mean_size": 68.6}, "r²SCAN-D4 against ωB97M-V": {"on_each_member's_sign": {"agree": 2, "disagree": 0, "too_close_to_tell": 1}, "on_each_pair's_order": {"agree": 2, "disagree": 0, "too_close_to_tell": 1}, "mean_difference": 1.03, "mean_absolute_difference_as_percent_of_the_mean_size": 66.0, "mean_absolute_difference_in_changes_between_members_as_percent_of_their_mean_size": 31.4}, "CCSD(T) against ωB97M-V": {"on_each_member's_sign": {"agree": 2, "disagree": 0}, "on_each_pair's_order": {"agree": 1, "disagree": 0}, "mean_difference": 2.7, "mean_absolute_difference_as_percent_of_the_mean_size": 117.4, "mean_absolute_difference_in_changes_between_members_as_percent_of_their_mean_size": 9.1}}}, {"quantity": "log₁₀ K of binding, with no outer waters", "methods_and_checks": ["Single points in def2-TZVPD and SMD water, with any CCSD(T) in a local approximation (DLPNO) and near its basis limit, on B3LYP-D4's structures and vibrations of the lowest forms that a learned potential proposed, at 25 °C. Each species' form was chosen by ωB97M-V, allowing for outer waters, and so needn't be its lowest without them, or in another method. Against 553 binding constants that were measured, or follow from measured constants, ωB97M-V's values with no outer waters were 9.3 powers of ten off on average (185% of their mean size), with a mean error of +9.3. The other methods' average misses were: PBE0-D3(BJ) 10.0, r²SCAN-D4 10.1, LC-ωPBE-D3(BJ) 10.4, CCSD(T) 9.1 (on 188). Between like-charged cases that differ only in the ion or the ligand, the 2741 changes were off by 121% of their measured mean size, and 93% of the 1754 of a power of ten or more had the right sign. Within one oxidation state, the 2708 changes were off by 120% of their measured mean size, and 93% of the 1736 of a power of ten or more had the right sign. The check of ωB97M-V, whose marks were 2 powers of ten, 50% and 85%, was missed."], "members": [{"member": "Cu", "note": "[Cu(H₂O)₄]⁺ + C₃H₂O₄²⁻ ⇌ [Cu(C₃H₂O₄)(H₂O)₂]⁻ + 2 H₂O.", "ωB97M-V": 7.2, "PBE0-D3(BJ)": 7.7, "r²SCAN-D4": 9.4, "LC-ωPBE-D3(BJ)": 7.8, "CCSD(T)": 9.7}, {"member": "Ag", "note": "[Ag(H₂O)₅]⁺ + C₃H₂O₄²⁻ ⇌ [Ag(C₃H₂O₄)(H₂O)₂]⁻ + 3 H₂O. Its record lists a doubt.", "ωB97M-V": 6.8, "PBE0-D3(BJ)": 7.5, "r²SCAN-D4": 7.8, "LC-ωPBE-D3(BJ)": 7.7, "CCSD(T)": 8.5}, {"member": "Au", "note": "[Au(H₂O)₂]⁺ + C₃H₂O₄²⁻ ⇌ [Au(C₃H₃O₄)(OH)]⁻ + H₂O.", "ωB97M-V": 12.9, "PBE0-D3(BJ)": 15.6, "r²SCAN-D4": 17.5, "LC-ωPBE-D3(BJ)": 13.5, "CCSD(T)": 15.7}], "agreement": {"margin": 0.5, "all methods": {"on_each_member's_sign": {"agree": 3, "disagree": 0}, "on_each_pair's_order": {"agree": 2, "disagree": 0, "too_close_to_tell": 1}}, "PBE0-D3(BJ) against ωB97M-V": {"on_each_member's_sign": {"agree": 3, "disagree": 0}, "on_each_pair's_order": {"agree": 2, "disagree": 0, "too_close_to_tell": 1}, "mean_difference": 1.3, "mean_absolute_difference_as_percent_of_the_mean_size": 14.5, "mean_absolute_difference_in_changes_between_members_as_percent_of_their_mean_size": 36.1}, "r²SCAN-D4 against ωB97M-V": {"on_each_member's_sign": {"agree": 3, "disagree": 0}, "on_each_pair's_order": {"agree": 2, "disagree": 0, "too_close_to_tell": 1}, "mean_difference": 2.6, "mean_absolute_difference_as_percent_of_the_mean_size": 29.0, "mean_absolute_difference_in_changes_between_members_as_percent_of_their_mean_size": 59.0}, "LC-ωPBE-D3(BJ) against ωB97M-V": {"on_each_member's_sign": {"agree": 3, "disagree": 0}, "on_each_pair's_order": {"agree": 2, "disagree": 0, "too_close_to_tell": 1}, "mean_difference": 0.7, "mean_absolute_difference_as_percent_of_the_mean_size": 7.8, "mean_absolute_difference_in_changes_between_members_as_percent_of_their_mean_size": 4.9}, "CCSD(T) against ωB97M-V": {"on_each_member's_sign": {"agree": 3, "disagree": 0}, "on_each_pair's_order": {"agree": 2, "disagree": 0, "too_close_to_tell": 1}, "mean_difference": 2.33, "mean_absolute_difference_as_percent_of_the_mean_size": 26.0, "mean_absolute_difference_in_changes_between_members_as_percent_of_their_mean_size": 18.0}}}, {"quantity": "the product's shortest bond from the centre to that ligand, in Å", "methods_and_checks": ["B3LYP-D4 in C-PCM water, with no outer waters. Each species' form was chosen by ωB97M-V, allowing for outer waters, and so needn't be its lowest without them, or in another method."], "members": [{"member": "Cu", "note": "In [Cu(C₃H₂O₄)(H₂O)₂]⁻.", "B3LYP-D4": 1.919}, {"member": "Ag", "note": "In [Ag(C₃H₂O₄)(H₂O)₂]⁻.", "B3LYP-D4": 2.213}, {"member": "Au", "note": "In [Au(C₃H₃O₄)(OH)]⁻.", "B3LYP-D4": 2.06}]}]}